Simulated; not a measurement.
{"formula": "La2Co3CuAs4", "space_group": "P-4m2", "property": "electric field gradients and quadrupole couplings", "method": {"name": "r²SCAN", "program": "dft", "known_error": "In our tests on 74 crystals, none a known magnet or with a U, 83 quadrupole couplings lay typically 10% from the measured ones, but small ones can be far off, and in four salts with nearly degenerate d orbitals Fe's Mössbauer splittings were mostly 1.6 to 3 times too large."}, "notes": ["The gradients are for atoms at rest. Vzz is the tensor's principal value of largest size. A coupling is the size of eQVzz/h, for the isotope's tabulated quadrupole moment Q (Stone, IAEA, INDC(NDS)-0833, 2021). A site's number counts its element's sites in the structure's order.", "The gradients are those of the magnetic state, whose order, uneven filling of the orbitals or slight distortion can give a site a gradient or an asymmetry that the structure's symmetry forbids. Where it makes a site's atoms differ, the largest is given. An NQR line leaves out the hyperfine field of that order, which would split it.", "The remaining notes are on the crystal's structure and ground state.", "r²SCAN puts the magnetic metals Cr, Fe and Co too low in energy beside many of their compounds, so one that has been made can seem unstable, most of all where that element is among its competing phases.", "r²SCAN can give a metal moments that are too large, or that the real one lacks, and can choose the wrong order."], "caution": "The crystal's structure or ground state is in some doubt; see the notes after the results.", "values": {"sites": {"La": {"Vzz_1e21_V_per_m2": -1.38, "asymmetry": 0.29, "isotope": "139La", "quadrupole_coupling_size_MHz": 6.87, "highest_NQR_line_MHz": 1.46}, "Co1": {"Vzz_1e21_V_per_m2": -5.07, "asymmetry": 0.0, "isotope": "59Co", "quadrupole_coupling_size_MHz": 51.5, "highest_NQR_line_MHz": 11.0}, "Co2": {"Vzz_1e21_V_per_m2": -4.19, "asymmetry": 0.01, "isotope": "59Co", "quadrupole_coupling_size_MHz": 42.6, "highest_NQR_line_MHz": 9.13}, "Cu": {"Vzz_1e21_V_per_m2": -0.47, "asymmetry": 0.0, "Vzz_axis": "along c", "isotope": "63Cu", "quadrupole_coupling_size_MHz": 2.5, "highest_NQR_line_MHz": 1.25}, "As1": {"Vzz_1e21_V_per_m2": -8.86, "asymmetry": 0.0, "isotope": "75As", "quadrupole_coupling_size_MHz": 66.6, "highest_NQR_line_MHz": 33.3}, "As2": {"Vzz_1e21_V_per_m2": -9.7, "asymmetry": 0.0, "isotope": "75As", "quadrupole_coupling_size_MHz": 72.9, "highest_NQR_line_MHz": 36.5}, "As3": {"Vzz_1e21_V_per_m2": -1.91, "asymmetry": 0.03, "isotope": "75As", "quadrupole_coupling_size_MHz": 14.4, "highest_NQR_line_MHz": 7.18}}}, "structure": {"cell": {"a": 4.233, "c": 9.592}, "sites": [["La", "2g", 0, 0.5, 0.2565], ["Co", "1a", 0, 0, 0], ["Co", "2g", 0, 0.5, 0.6075], ["Cu", "1b", 0.5, 0.5, 0], ["As", "1c", 0.5, 0.5, 0.5], ["As", "1d", 0, 0, 0.5], ["As", "2g", 0, 0.5, 0.8573]], "relaxed_in": "r²SCAN", "starting_structure": "a calculated one from the Alexandria database"}, "ground_state": {"method": "r²SCAN", "program": "dft", "energy_above_hull_meV_per_atom": 59, "magnetic_order": "antiferromagnetic", "kind_of_order_is_decided_in_this_method": false}, "notes_on_the_results": {"notes": ["By Löwdin's projections, Cu's d orbitals hold 9.72 electrons, and dxy + dx²−y² − (dxz + dyz)/2 − dz² is 0.00, with z along the axis of Vzz. These counts move charge from anions to cations, so they compare only between sites with like neighbours, and to about 0.03 electron. A positive imbalance makes Vzz more positive, but uneven p orbitals, which aren't counted, often outweigh it.", "At La, Co1, Co2, As1, As2 and As3, a coarser mesh of k-points may change the gradient by up to a quarter, or by 0.04 × 10²¹ V/m² where it is small.", "The remaining notes are on the crystal's structure and ground state.", "The magnetic order is undecided, since the lowest states are too close to rank with confidence."]}, "run_times": {"this_property": ["r²SCAN single point with electric field gradients, 2 runs (20 atoms, spin-polarised): 88 s (288 k-points) and 2.3 min (576 k-points) on 16 vCPUs (AMD EPYC).", "r²SCAN single point (20 atoms, 288 k-points, spin-polarised): 90 s on 16 vCPUs (AMD EPYC).", "Together these used 84 vCPU-minutes."]}}